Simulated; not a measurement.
{"formula": "FeV2Se5", "space_group": "Cmcm", "property": "altermagnetism and spin splitting", "method": {"name": "r²SCAN+rVV10", "program": "dft", "known_error": "Its classing of a given order agreed with a second analysis for all 137 antiferromagnets in our tests, so it is as sure as the calculated order and structure."}, "notes": ["In the calculated order, spins are opposed in all of the Fe–V pairs at 2.87 Å and in none of the Fe–Fe pairs at 3.39 Å. The real crystal's pattern can be another.", "The remaining notes are on the crystal's structure and ground state.", "Without a U, r²SCAN+rVV10 can turn an insulating sulfide or selenide with moments into a metal, as r²SCAN did GaV₄S₈ in our tests, though most such metals had no gap in HSE06 either.", "r²SCAN+rVV10 can give a metal moments that are too large, or that the real one lacks, and can choose the wrong order."], "caution": "The crystal's structure or ground state is in some doubt; see the notes after the results.", "structure": {"cell": {"a": 3.387, "b": 12.892, "c": 15.434}, "sites": [["Fe", "4c", 0, 0.1903, 0.25], ["V", "8f", 0, 0.2809, 0.6019], ["Se", "4c", 0, 0.8198, 0.25], ["Se", "8f", 0, 0.0808, 0.1306], ["Se", "8f", 0, 0.3499, 0.0517]], "relaxed_in": "r²SCAN+rVV10", "starting_structure": "a calculated one, made by putting other elements into a structure from the Materials Project or the Crystallography Open Database and relaxing it with the learned potential PET-OMat"}, "values": {"is_altermagnet": false, "largest_spin_moment_within_a_sphere_μB": 3.01, "best_other_order_less_best_altermagnet_meV_per_magnetic_atom": -132}, "ground_state": {"method": "r²SCAN+rVV10", "program": "dft", "energy_above_hull_meV_per_atom": 59, "magnetic_order": "antiferromagnetic", "kind_of_order_is_decided_in_this_method": false}, "notes_on_the_results": {"notes": ["It isn't an altermagnet, since a translation takes one spin's atoms to the other's, which makes the two spins' bands the same at every k-point. Of the orders that were searched, the best altermagnet lies 132 meV per Fe or V atom higher. That compares the best order of each sort on the structure and k-points of the search's rougher runs, and so leaves out what each gains by relaxing.", "The remaining notes are on the crystal's structure and ground state.", "The magnetic order is undecided, since the lowest states are too close to rank with confidence."]}}